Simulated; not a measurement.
{"formula": "P3TeO9", "space_group": "Cc", "property": "band gap", "method": {"name": "HSE06, without phonons or spin–orbit coupling, but for the values that name the coupling", "program": "dft", "known_error": "We have no test on such magnets, and in our tests on 44 magnetic insulators of 3d metals HSE06 missed the measured gap by 0.7 eV on average."}, "notes": ["The least direct gap is taken within one spin.", "HSE06's band edges were sought on its k-mesh, at points where the ground state's bands lie at or near their edges, and where its own levels pointed to a narrower gap. So a place that symmetry doesn't fix is usually taken from those bands, and is only rough.", "That is with the moments along c, and is only an estimate, since a magnet's band edges may be other states in the two methods.", "Coordinates of k are in the reciprocal axes of the conventional cell.", "The remaining notes are on the crystal's structure and ground state.", "r²SCAN can choose the wrong magnetic order, or give one to a crystal that really has none."], "caution": "The crystal's structure or ground state is in some doubt; see the notes after the results.", "values": {"band_gap_eV": 2.19, "gap_type": "between opposite spins", "valence_top_at": "near k = (0, 0.61, 0)", "conduction_bottom_at": "zone-boundary point k = (1, 0, −0.5)", "least_direct_gap_eV": 3.86, "least_direct_gap_at": "near k = (0, 0.67, 0)", "band_gap_with_spin_orbit_eV": 2.11, "sizes_of_the_largest_moments_within_atomic_spheres_μB": {"Te": 0.19}}, "structure": {"cell": {"a": 13.209, "b": 7.238, "c": 9.783, "beta": 129.43}, "sites": [["P", "4a", 0, 0.0518, 0], ["P", "4a", 0.0911, 0.378, 0.9348], ["P", "4a", 0.215, 0.1208, 0.843], ["Te", "4a", 0.3636, 0.2386, 0.6698], ["O", "4a", 0.0844, 0.1053, 0.6413], ["O", "4a", 0.1018, 0.2086, 0.0566], ["O", "4a", 0.1516, 0.457, 0.5488], ["O", "4a", 0.1936, 0.3016, 0.9082], ["O", "4a", 0.2224, 0.0478, 0.4373], ["O", "4a", 0.3299, 0.1529, 0.8472], ["O", "4a", 0.3933, 0.384, 0.5025], ["O", "4a", 0.4506, 0.4743, 0.8238], ["O", "4a", 0.4564, 0.1198, 0.2629]], "relaxed_in": "r²SCAN", "starting_structure": "a calculated one from the Alexandria database"}, "ground_state": {"method": "r²SCAN", "program": "dft", "energy_above_hull_meV_per_atom": 69, "band_gap_eV": 1.4, "band_gap_with_spin_orbit_eV": 1.32, "magnetic_order": "ferromagnetic", "kind_of_order_is_decided_in_this_method": false}, "notes_on_the_results": {"notes": ["The valence top is in the majority spin, and the conduction bottom in the other.", "The gap with spin–orbit coupling is HSE06's, less the 0.08 eV that the coupling takes from the gap in r²SCAN on this structure.", "The remaining notes are on the crystal's structure and ground state.", "The magnetic order is undecided, since the lowest states are too close to rank with confidence."]}, "run_times": {"this_property": ["HSE06 single point with band energies (26 atoms, 3×3×3 k-mesh, bands at 8 k-points, spin-polarised): 81 s on 16 vCPUs (AMD EPYC)."]}}